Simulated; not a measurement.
{"material": "amorphous Hf₅₀Ti₅₀ oxide", "family": "amorphous high-κ oxides", "design": {"base": "Ti", "second": "Hf", "second_percent": 50, "third": null, "third_percent": 0, "fourth": null, "fourth_percent": 0, "nitrogen": 0}, "nominal_atomic_percent": {"Hf": 16.67, "O": 66.67, "Ti": 16.67}, "method": "The learned potential PET-MAD-S 1.6 cooled 6 melts of about 102 atoms (starting temperature 3700 to 4300 K) at 81 to 280 K/ps, with its pressure corrected to DFT's, to 45% of their starting temperature, and then to 300 K in a few ps. r²SCAN+rVV10 then relaxed each glass's atoms and volume at 0 K. Springs kept the hot anions from pairing. So fast a quench leaves more disorder than a real glass has, and the composition may really crystallise or unmix. VASP then calculated the cells in r²SCAN+rVV10 at one k-point, without spin. A cell counts as relaxed if no force is over 0.15 eV/Å. A learned potential proposes how the ions follow a strain or a field, and directions in which it slides are pinned. That can leave one cell's modulus a fifth too high. The moduli are Voigt's averages, an upper bound. Neighbours are counted within 1.32 times the cation's usual distance to its three nearest anions, and their means are over the cations. The mean bond length averages each kind of bond's median. The formation energy is from the elements' crystals and molecules, whose runs had their own cutoff and k-meshes, with no correction. The electrons' responses are plain r²SCAN's. The spectrum is of independent electrons on a finer mesh, with the empty bands raised by HSE06's shift. Tauc's line is fitted where α is 30,000 to 200,000 per cm, and no gap is given where it ends well below the cells' lowest transitions. The index is at 633 nm, from ε∞ in a finite field, with that spectrum's dispersion.", "check_against_measurements": {"summary": "Against measurements on dense films and bulk glasses of oxides and oxynitrides, this method's mean error, and its root-mean-square error in a change, were: density 1% low and 5% (45 cases); Young's modulus 18% low and 21% (29 cases); index 1% high and 3% (34 cases); dielectric constant κ 3% low and 37% (76 cases); Tauc gap 13% low and 23% (31 cases, and 1 with no value). Over amorphous materials of all sorts, they were 1% high and 2% for 50 bond lengths, and 1% high and 13% for 53 coordination numbers. No formation energy or thermal conductivity was compared.", "properties": {"density": {"bar": "met", "least_change_taken_as_resolved": "12%"}, "Young's modulus": {"bar": "missed, with an error in a change of 21% (23% among films), against a bar of 11% and 64% for predicting no change", "least_change_taken_as_resolved": "26%"}, "refractive index": {"bar": "missed, with an error in a change of 4.1% among films, against a bar of 3.5% and 19% for predicting no change", "least_change_taken_as_resolved": "7%"}, "dielectric constant κ": {"bar": "missed, with an error in a change of 37% (45% among films), against a bar of 15% and 90% for predicting no change", "least_change_taken_as_resolved": "57%"}, "Tauc gap": {"bar": "missed, with an error in a change of 23%, against a bar of 9% and 39% for predicting no change", "least_change_taken_as_resolved": "26%"}, "mean bond length": {"bar": "missed, with an error in a change of 2.7% among films, against a bar of 2% and 22% for predicting no change", "least_change_taken_as_resolved": "4%"}, "mean coordination number": {"bar": "missed, with an error in a change of 13% (15% among films), against a bar of 10% and 69% for predicting no change", "least_change_taken_as_resolved": "17%"}}}, "density_g_per_cm3": {"mean": 6.82, "standard_error": 0.064, "cells": 6}, "youngs_modulus_gpa": {"mean": 126.755, "standard_error": 4.627, "cells": 6}, "refractive_index": {"mean": 2.251, "standard_error": 0.016, "cells": 4}, "static_dielectric_constant": {"mean": 24.499, "standard_error": 1.125, "cells": 4}, "tauc_gap_ev": {"mean": 4.201, "standard_error": 0.039, "cells": 4}, "mean_coordination": {"mean": 6.093, "standard_error": 0.044, "cells": 6}, "mean_bond_length_angstrom": {"mean": 2.031, "standard_error": 0.003, "cells": 6}, "formation_energy_ev_per_atom": {"mean": -3.513, "standard_error": 0.004, "cells": 6}, "reuss_lower_bound_on_youngs_modulus_gpa": 111.709, "neighbours": {"Hf": {"O": {"number": 6.627, "median_distance_angstrom": 2.113}}, "O": {"Hf": {"number": 1.657, "median_distance_angstrom": 2.113}, "Ti": {"number": 1.39, "median_distance_angstrom": 1.933}}, "Ti": {"O": {"number": 5.559, "median_distance_angstrom": 1.933}}}, "spectrum": {"note": "Near and below the gap it includes the defect states that so fast a quench leaves.", "photon_energy_ev": [3.2, 3.7, 4.2, 4.7, 5.2, 5.7, 6.2, 6.7, 7.2], "epsilon_2": [0.0, 0.0, 0.014, 0.785, 2.583, 4.049, 4.527, 4.543, 4.765]}, "notes_on_the_results": {"remarks": ["1 of the 6 melts showed Bragg peaks at first, and ended amorphous only when cooled again, faster.", "HSE06's highest filled and lowest empty levels at Γ, which may be a defect's, lie 4.24, 4.17, 4.30, 4.39 eV apart in the cells. It puts the six levels on each side of the gap 1.21 eV further apart, on average, than r²SCAN does.", "Tauc's line is fitted to the cells' mean r²SCAN spectrum of independent electrons, raised by that much, where α is 30,000 to 200,000 cm⁻¹. α first reaches 10,000 cm⁻¹ at 4.40 eV and 100,000 cm⁻¹ at 4.85 eV.", "The cells' own indices are 2.276, 2.255, 2.268, 2.203, and those cells' mean density is 6.855 g/cm³."]}, "run_times": ["melt and quench on the learned potential PET-MAD-S 1.6, 6 runs (102 atoms): 5,687 to 14,822 s each on 4 vCPUs (Intel Xeon).", "r²SCAN+rVV10 relaxation in VASP, 6 runs (102 atoms): 399 to 1,999 s each on 16 vCPUs (AMD EPYC, Intel Xeon).", "r²SCAN response to a field in VASP, 4 runs (102 atoms): 1,159 to 2,016 s each on 16 vCPUs (AMD EPYC, Intel Xeon).", "r²SCAN+rVV10 force constants in VASP, 4 runs (102 atoms): 757 to 1,000 s each on 16 vCPUs (AMD EPYC, Intel Xeon).", "r²SCAN+rVV10 elastic constants in VASP, 6 runs (102 atoms): 985 to 2,666 s each on 16 vCPUs (AMD EPYC, Intel Xeon).", "HSE06 levels in VASP, 4 runs (102 atoms): 201 to 255 s each on 16 vCPUs (AMD EPYC, Intel Xeon).", "r²SCAN optical spectrum in VASP, 4 runs (102 atoms): 689 to 934 s each on 16 vCPUs (AMD EPYC, Intel Xeon)."]}